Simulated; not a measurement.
{"formula": "HoPt3", "space_group": "Pm-3m", "property": "relaxed structure and ground state", "method": {"name": "vdW-DF-cx", "program": "VASP 6.6.1", "in_general": "The crystal is relaxed with density functional theory in VASP, a plane-wave PAW code, using vdW-DF-cx, a nonlocal van der Waals functional, with spin. DFT starts from a learned potential's guess (PET-MAD or PET-OMat) where that lies near the starting structure, and from the starting structure too where the guess goes far. A few collinear magnetic orders are tried wherever a moment survives, and the relaxation keeps the starting symmetry unless such an order lowers it. All this is at 0 K, for perfectly ordered crystals, without zero-point energy, spin–orbit coupling or a Hubbard U. VASP gives the energies, forces and stresses, and our own optimiser moves the atoms and the cell, with the stress corrected for the finite cutoff.", "caveats": ["Holding 4f in the core can leave false steps in formation energy against La and Lu, which keep it in the valence. We haven't measured them in vdW-DF-cx. A frozen 4f shell overstates the lanthanides' contraction. In our r²SCAN tests against measured cells, insulators' volumes were typically 2% too large with Pr or Nd and 1 to 2% too small with Dy to Tm, against 0.5% too large with Y, La or Lu.", "Our PAW files hold the 4f electrons of Ho in the core, as those of a trivalent ion, so its 4f moments and levels are left out unless a method treats that shell by name."]}, "notes": ["Ho is calculated as trivalent, with its 4f electrons held in the core, so their moment and levels are left out.", "Holding 4f in the core can leave false steps in formation energy against La and Lu, which keep it in the valence. We haven't measured them in vdW-DF-cx. A frozen 4f shell overstates the lanthanides' contraction. In our r²SCAN tests against measured cells, insulators' volumes were typically 2% too large with Pr or Nd and 1 to 2% too small with Dy to Tm, against 0.5% too large with Y, La or Lu."], "structure": {"cell": {"a": 4.057}, "sites": [["Ho", "1a", 0, 0, 0], ["Pt", "3c", 0, 0.5, 0.5]], "relaxed_in": "vdW-DF-cx", "starting_structure": "a measured one from the Crystallography Open Database", "before_relaxation": {"space_group": "Pm-3m", "cell": {"a": 4.058}, "sites": [["Ho", "1a", 0, 0, 0], ["Pt", "3c", 0, 0.5, 0.5]]}}, "values": {"volume_Å3_per_atom": 16.69, "density_g_per_cm3": 18.66, "formation_energy_eV_per_atom": -1.073, "band_gap_eV": 0.0, "magnetic_order_without_4f_moments": "none"}, "measured": ["Measured at an unlisted temperature: a = 4.058 Å (Moriarty et al., Acta Crystallographica 19, 285, 1965; COD 2310228). The relaxed volume is 0.1% smaller."], "notes_on_the_results": {"notes": ["Relaxed HoPt₃: space group Pm-3m, 4 atoms in the primitive cell, 16.69 Å³ per atom, 18.66 g/cm³", "Neighbours: Ho has 12 Pt at 2.87 Å [cuboctahedron]. Pt has 4 Ho at 2.87 Å and 8 Pt at 2.87 Å [cuboctahedron].", "Formation energy: −1.073 eV per atom, from hcp Ho (space group P6_3/mmc) and fcc Pt (space group Fm-3m).", "Magnetism: no moments. No lower state came from starting with parallel spins. Ho's 4f moment is left out, since its 4f electrons are held in the core.", "Band gap (vdW-DF-cx): none, so it is a metal. The density of states at the Fermi level, averaged over about 0.1 eV, is 0.75 per eV per atom."]}, "run_times": {"this_calculation": ["VASP, vdW-DF-cx single point, 3 runs (4 atoms, light settings): from 16 s (500 k-points) to 23 s (500 k-points, spin-polarised) on 16 vCPUs (AMD EPYC), summing to 60 s.", "The learned potential PET-OMat, finite-difference Hessian to precondition DFT's relaxation, 2 runs (4 atoms): 7 to 8 s each on 4 vCPUs (AMD EPYC).", "VASP, vdW-DF-cx relaxation, 2 runs (4 atoms, 3 steps): 43 s (250 k-points) and 74 s (13×13×13 k-mesh) on 16 vCPUs.", "VASP, vdW-DF-cx single point with band energies (4 atoms, 686 k-points, bands at 78 k-points): 30 s on 16 vCPUs (AMD EPYC).", "Together these used 56 vCPU-minutes."]}}